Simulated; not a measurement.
{"material": "amorphous Si₀.₈Ti₀.₂O₁.₇₁N₀.₁₉ on 4H-SiC", "family": "amorphous insulators on GaN and silicon carbide", "design": {"channel": "4H-SiC", "host": "Si", "guest": "Ti", "share": 0.2, "nitrogen": 0.1}, "what": "one periodic stack of amorphous Si₀.₈Ti₀.₂O₁.₇₁N₀.₁₉ and 4H-SiC(0001), with two interfaces", "formula": "Ti7C120H24N8O70Si148", "method": "Quenched from the melt with the learned potential PET-MAD, and partly relaxed in r²SCAN with the channel's inner planes held. The barriers use this stack's line-up, HSE06 edges for the channel, and dielectric-dependent PBE0 edges for the vibrating glass. The channel is two mirrored halves, whose backs are capped with hydrogen and face each other across a gap.", "check_against_measurements": {"summary": "Barriers for holes were compared with 18 photoemission values from three groups, mostly of simple oxides on GaN. A change of insulator within one group's values was 0.63 eV off, against 1.03 eV for predicting no change, but among the metal oxides alone it was hardly better than predicting no change. Barriers for electrons failed the same check (1.6 eV off, no better than no change), and oxynitrides, the interface's own dipole and the other properties are unchecked.", "properties": {"barrier for holes": {"bar": "missed, with an error in a change of 0.63 eV, where 0.5 was allowed and predicting no change gives 1.03", "least_change_taken_as_resolved": "0.65 eV"}}, "failed": {"barrier for electrons": "an error in a change of 1.63 eV, against a bar of 0.50 and 1.60 for predicting no change"}}, "known_limit": "Against 12 measured cases on GaN and SiC, ten of this method's conduction edges were within about 0.8 eV, as often high as low. MgO's was about 3 eV too low, and that of an oxide of Al and Ti 1.5 eV too high. So a change in the barrier for electrons between insulators was no better than predicting none.", "caveats": ["By our own rule, a cell is partly crystallised if its cations' strongest Bragg peak is over half a perfect crystal's. Glassy ones have 0.15 to 0.4 of it, and some lie between.", "The hybrid's gaps of these glasses can miss those of real films by about 2 eV either way. Silica's is 9.9 eV against a measured 8.9 (Afanas'ev and Stesmans, 2000), and MgO's barriers on GaN are 2.3 eV for holes and 0.1 for electrons, against a measured 1.2 and 2.8 (Supardan and colleagues, 2019)."], "against_photoemission": "This very pair wasn't compared. In the check's SiO₂ on 4H-SiC, the insulator's conduction edge over the channel's valence edge is 0.13 eV above one group's measured value, and the barrier for holes is 0.88 eV above one group's measured value. Nitrogen moves the valence edge, and this design may miss by another amount.", "quench_ps": 13.8, "partly_crystallised": false, "strongest_bragg_peak_of_the_cations": 0.216, "barriers_ev": {"electrons": 1.443, "holes": 2.295}, "r2scan_gap_at_one_k_point_ev": 2.311, "largest_force_left_ev_angstrom": 0.083, "structure_from_learned_potential": {"lattice_angstrom": [[9.228, 5.328, 0.0], [-9.228, 5.328, 0.0], [0.0, 0.0, 44.327]], "sites_fractional": [["Si", 0.0027, 0.5023, 0.6176], ["Si", 0.1531, 0.8277, 0.6173], ["Si", 0.9983, 0.0037, 0.6169], ["Si", 0.1618, 0.3375, 0.6191], ["Si", 0.3313, 0.6735, 0.6169], ["Si", 0.3318, 0.1701, 0.6193], ["Si", 0.5034, 0.5076, 0.6194], ["Si", 0.6655, 0.8345, 0.6156], ["Si", 0.4947, 0.9968, 0.6196], ["Si", 0.6699, 0.3322, 0.6207], ["Si", 0.8303, 0.6695, 0.6165], ["Si", 0.8258, 0.1618, 0.617], ["C", 0.1642, 0.6684, 0.6025], ["C", 0.3276, 0.9989, 0.6062], ["C", 0.1672, 0.1723, 0.6047], ["C", 0.3326, 0.5031, 0.6057], ["C", 0.4992, 0.8365, 0.6033], ["C", 0.5021, 0.3367, 0.6067], ["C", 0.6641, 0.6671, 0.6021], ["C", 0.832, 0.0008, 0.6028], ["C", 0.6597, 0.1641, 0.6044], ["C", 0.8334, 0.5011, 0.6053], ["C", 0.9951, 0.8362, 0.6026], ["C", 0.9949, 0.3316, 0.6039], ["Si", 0.1661, 0.6669, 0.5607], ["Si", 0.3325, 0.9999, 0.5622], ["Si", 0.1671, 0.1681, 0.5617], ["Si", 0.3334, 0.5004, 0.562], ["Si", 0.4999, 0.8343, 0.561], ["Si", 0.5008, 0.3342, 0.5625], ["Si", 0.6659, 0.6663, 0.5605], ["Si", 0.8332, 0.0001, 0.5607], ["Si", 0.6649, 0.166, 0.5617], ["Si", 0.8331, 0.4997, 0.5619], ["Si", 0.999, 0.8338, 0.5607], ["Si", 0.9991, 0.3329, 0.5614], ["C", 0.1667, 0.5, 0.5473], ["C", 0.3333, 0.8333, 0.5473], ["C", 0.1667, 1.0, 0.5473], ["C", 0.3333, 0.3333, 0.5473], ["C", 0.5, 0.6667, 0.5473], ["C", 0.5, 0.1667, 0.5473], ["C", 0.6667, 0.5, 0.5473], ["C", 0.8333, 0.8333, 0.5473], ["C", 0.6667, 1.0, 0.5473], ["C", 0.8333, 0.3333, 0.5473], ["C", 0.0, 0.6667, 0.5473], ["C", 0.0, 0.1667, 0.5473], ["Si", 0.1667, 0.5, 0.5046], ["Si", 0.3333, 0.8333, 0.5046], ["Si", 0.1667, 1.0, 0.5046], ["Si", 0.3333, 0.3333, 0.5046], ["Si", 0.5, 0.6667, 0.5046], ["Si", 0.5, 0.1667, 0.5046], ["Si", 0.6667, 0.5, 0.5046], ["Si", 0.8333, 0.8333, 0.5046], ["Si", 0.6667, 1.0, 0.5046], ["Si", 0.8333, 0.3333, 0.5046], ["Si", 0.0, 0.6667, 0.5046], ["Si", 0.0, 0.1667, 0.5046], ["C", 0.1667, 0.6667, 0.4904], ["C", 0.3333, 0.0, 0.4904], ["C", 0.1667, 0.1667, 0.4904], ["C", 0.3333, 0.5, 0.4904], ["C", 0.5, 0.8333, 0.4904], ["C", 0.5, 0.3333, 0.4904], ["C", 0.6667, 0.6667, 0.4904], ["C", 0.8333, 0.0, 0.4904], ["C", 0.6667, 0.1667, 0.4904], ["C", 0.8333, 0.5, 0.4904], ["C", 0.0, 0.8333, 0.4904], ["C", 0.0, 0.3333, 0.4904], ["Si", 0.1667, 0.6667, 0.4478], ["Si", 0.3333, 0.0, 0.4478], ["Si", 0.1667, 0.1667, 0.4478], ["Si", 0.3333, 0.5, 0.4478], ["Si", 0.5, 0.8333, 0.4478], ["Si", 0.5, 0.3333, 0.4478], ["Si", 0.6667, 0.6667, 0.4478], ["Si", 0.8333, 0.0, 0.4478], ["Si", 0.6667, 0.1667, 0.4478], ["Si", 0.8333, 0.5, 0.4478], ["Si", 0.0, 0.8333, 0.4478], ["Si", 0.0, 0.3333, 0.4478], ["C", 1.0, 0.5, 0.4337], ["C", 0.1667, 0.8333, 0.4337], ["C", 0.0, 0.0, 0.4337], ["C", 0.1667, 0.3333, 0.4337], ["C", 0.3333, 0.6667, 0.4337], ["C", 0.3333, 0.1667, 0.4337], ["C", 0.5, 0.5, 0.4337], ["C", 0.6667, 0.8333, 0.4337], ["C", 0.5, 1.0, 0.4337], ["C", 0.6667, 0.3333, 0.4337], ["C", 0.8333, 0.6667, 0.4337], ["C", 0.8333, 0.1667, 0.4337], ["Si", 1.0, 0.5, 0.391], ["Si", 0.1667, 0.8333, 0.391], ["Si", 0.0, 0.0, 0.391], ["Si", 0.1667, 0.3333, 0.391], ["Si", 0.3333, 0.6667, 0.391], ["Si", 0.3333, 0.1667, 0.391], ["Si", 0.5, 0.5, 0.391], ["Si", 0.6667, 0.8333, 0.391], ["Si", 0.5, 1.0, 0.391], ["Si", 0.6667, 0.3333, 0.391], ["Si", 0.8333, 0.6667, 0.391], ["Si", 0.8333, 0.1667, 0.391], ["C", 0.1667, 0.6667, 0.3768], ["C", 0.3333, 0.0, 0.3768], ["C", 0.1667, 0.1667, 0.3768], ["C", 0.3333, 0.5, 0.3768], ["C", 0.5, 0.8333, 0.3768], ["C", 0.5, 0.3333, 0.3768], ["C", 0.6667, 0.6667, 0.3768], ["C", 0.8333, 0.0, 0.3768], ["C", 0.6667, 0.1667, 0.3768], ["C", 0.8333, 0.5, 0.3768], ["C", 0.0, 0.8333, 0.3768], ["C", 0.0, 0.3333, 0.3768], ["H", 0.1667, 0.6667, 0.3527], ["H", 0.3333, 0.0, 0.3527], ["H", 0.1667, 0.1667, 0.3527], ["H", 0.3333, 0.5, 0.3527], ["H", 0.5, 0.8333, 0.3527], ["H", 0.5, 0.3333, 0.3527], ["H", 0.6667, 0.6667, 0.3527], ["H", 0.8333, 0.0, 0.3527], ["H", 0.6667, 0.1667, 0.3527], ["H", 0.8333, 0.5, 0.3527], ["H", 0.0, 0.8333, 0.3527], ["H", 0.0, 0.3333, 0.3527], ["Si", 0.0052, 0.5037, 0.0011], ["Si", 0.175, 0.8356, 0.9966], ["Si", 0.999, 0.0039, 0.0009], ["Si", 0.1668, 0.3367, 0.9982], ["Si", 0.3371, 0.6664, 0.0021], ["Si", 0.3265, 0.1681, 0.9987], ["Si", 0.5051, 0.5022, 0.0005], ["Si", 0.6636, 0.8381, 0.001], ["Si", 0.5058, 0.0066, 0.0006], ["Si", 0.6727, 0.3354, 0.9979], ["Si", 0.8361, 0.6777, 0.9991], ["Si", 0.8364, 0.174, 0.0006], ["C", 0.1711, 0.671, 0.0142], ["C", 0.3356, 0.005, 0.0123], ["C", 0.1647, 0.1708, 0.0139], ["C", 0.3351, 0.4979, 0.0143], ["C", 0.4995, 0.837, 0.0151], ["C", 0.5008, 0.3321, 0.0125], ["C", 0.6679, 0.6714, 0.0145], ["C", 0.8327, 0.0032, 0.0149], ["C", 0.6696, 0.1713, 0.015], ["C", 0.8363, 0.5075, 0.0124], ["C", 0.0069, 0.8384, 0.0129], ["C", 0.0045, 0.3375, 0.0148], ["Si", 0.1673, 0.6679, 0.0567], ["Si", 0.3333, 0.0009, 0.056], ["Si", 0.1662, 0.1678, 0.0567], ["Si", 0.333, 0.4987, 0.0569], ["Si", 0.5002, 0.8342, 0.0574], ["Si", 0.5, 0.3323, 0.056], ["Si", 0.667, 0.6675, 0.0569], ["Si", 0.8332, 0.0006, 0.0571], ["Si", 0.6671, 0.1676, 0.057], ["Si", 0.8335, 0.5014, 0.056], ["Si", 0.0017, 0.8339, 0.0561], ["Si", 0.0012, 0.3338, 0.057], ["C", 0.1667, 0.5, 0.0709], ["C", 0.3333, 0.8333, 0.0709], ["C", 0.1667, 1.0, 0.0709], ["C", 0.3333, 0.3333, 0.0709], ["C", 0.5, 0.6667, 0.0709], ["C", 0.5, 0.1667, 0.0709], ["C", 0.6667, 0.5, 0.0709], ["C", 0.8333, 0.8333, 0.0709], ["C", 0.6667, 1.0, 0.0709], ["C", 0.8333, 0.3333, 0.0709], ["C", 0.0, 0.6667, 0.0709], ["C", 0.0, 0.1667, 0.0709], ["Si", 0.1667, 0.5, 0.1136], ["Si", 0.3333, 0.8333, 0.1136], ["Si", 0.1667, 1.0, 0.1136], ["Si", 0.3333, 0.3333, 0.1136], ["Si", 0.5, 0.6667, 0.1136], ["Si", 0.5, 0.1667, 0.1136], ["Si", 0.6667, 0.5, 0.1136], ["Si", 0.8333, 0.8333, 0.1136], ["Si", 0.6667, 1.0, 0.1136], ["Si", 0.8333, 0.3333, 0.1136], ["Si", 0.0, 0.6667, 0.1136], ["Si", 0.0, 0.1667, 0.1136], ["C", 0.1667, 0.6667, 0.1278], ["C", 0.3333, 0.0, 0.1278], ["C", 0.1667, 0.1667, 0.1278], ["C", 0.3333, 0.5, 0.1278], ["C", 0.5, 0.8333, 0.1278], ["C", 0.5, 0.3333, 0.1278], ["C", 0.6667, 0.6667, 0.1278], ["C", 0.8333, 0.0, 0.1278], ["C", 0.6667, 0.1667, 0.1278], ["C", 0.8333, 0.5, 0.1278], ["C", 0.0, 0.8333, 0.1278], ["C", 0.0, 0.3333, 0.1278], ["Si", 0.1667, 0.6667, 0.1704], ["Si", 0.3333, 0.0, 0.1704], ["Si", 0.1667, 0.1667, 0.1704], ["Si", 0.3333, 0.5, 0.1704], ["Si", 0.5, 0.8333, 0.1704], ["Si", 0.5, 0.3333, 0.1704], ["Si", 0.6667, 0.6667, 0.1704], ["Si", 0.8333, 0.0, 0.1704], ["Si", 0.6667, 0.1667, 0.1704], ["Si", 0.8333, 0.5, 0.1704], ["Si", 0.0, 0.8333, 0.1704], ["Si", 0.0, 0.3333, 0.1704], ["C", 1.0, 0.5, 0.1845], ["C", 0.1667, 0.8333, 0.1845], ["C", 0.0, 0.0, 0.1845], ["C", 0.1667, 0.3333, 0.1845], ["C", 0.3333, 0.6667, 0.1845], ["C", 0.3333, 0.1667, 0.1845], ["C", 0.5, 0.5, 0.1845], ["C", 0.6667, 0.8333, 0.1845], ["C", 0.5, 1.0, 0.1845], ["C", 0.6667, 0.3333, 0.1845], ["C", 0.8333, 0.6667, 0.1845], ["C", 0.8333, 0.1667, 0.1845], ["Si", 1.0, 0.5, 0.2272], ["Si", 0.1667, 0.8333, 0.2272], ["Si", 0.0, 0.0, 0.2272], ["Si", 0.1667, 0.3333, 0.2272], ["Si", 0.3333, 0.6667, 0.2272], ["Si", 0.3333, 0.1667, 0.2272], ["Si", 0.5, 0.5, 0.2272], ["Si", 0.6667, 0.8333, 0.2272], ["Si", 0.5, 1.0, 0.2272], ["Si", 0.6667, 0.3333, 0.2272], ["Si", 0.8333, 0.6667, 0.2272], ["Si", 0.8333, 0.1667, 0.2272], ["C", 0.1667, 0.6667, 0.2414], ["C", 0.3333, 0.0, 0.2414], ["C", 0.1667, 0.1667, 0.2414], ["C", 0.3333, 0.5, 0.2414], ["C", 0.5, 0.8333, 0.2414], ["C", 0.5, 0.3333, 0.2414], ["C", 0.6667, 0.6667, 0.2414], ["C", 0.8333, 0.0, 0.2414], ["C", 0.6667, 0.1667, 0.2414], ["C", 0.8333, 0.5, 0.2414], ["C", 0.0, 0.8333, 0.2414], ["C", 0.0, 0.3333, 0.2414], ["H", 0.1667, 0.6667, 0.2656], ["H", 0.3333, 0.0, 0.2656], ["H", 0.1667, 0.1667, 0.2656], ["H", 0.3333, 0.5, 0.2656], ["H", 0.5, 0.8333, 0.2656], ["H", 0.5, 0.3333, 0.2656], ["H", 0.6667, 0.6667, 0.2656], ["H", 0.8333, 0.0, 0.2656], ["H", 0.6667, 0.1667, 0.2656], ["H", 0.8333, 0.5, 0.2656], ["H", 0.0, 0.8333, 0.2656], ["H", 0.0, 0.3333, 0.2656], ["O", 0.939, 0.3289, 0.6965], ["N", 0.2064, 0.7119, 0.8726], ["O", 0.7499, 0.0966, 0.7735], ["O", 0.0283, 0.5088, 0.6539], ["O", 0.0289, 0.7692, 0.9115], ["N", 0.9411, 0.3662, 0.9111], ["Ti", 0.8698, 0.5582, 0.7423], ["Si", 0.5898, 0.9343, 0.9408], ["O", 0.8023, 0.1387, 0.6534], ["Si", 0.5783, 0.6202, 0.7504], ["O", 0.9633, 0.6291, 0.705], ["N", 0.6681, 0.8501, 0.9615], ["Si", 0.8284, 0.8604, 0.9502], ["O", 0.5341, 0.5829, 0.7849], ["N", 0.1646, 0.3376, 0.9567], ["N", 0.7593, 0.8735, 0.8122], ["O", 0.8668, 0.5476, 0.873], ["Si", 0.3635, 0.6482, 0.9305], ["O", 0.5356, 0.1697, 0.7682], ["Si", 0.613, 0.8058, 0.8378], ["O", 0.3296, 0.1746, 0.6565], ["O", 0.481, 0.8348, 0.8311], ["O", 0.1968, 0.5616, 0.9194], ["Si", 0.0682, 0.4204, 0.939], ["O", 0.6145, 0.2422, 0.9077], ["Si", 0.3413, 0.6348, 0.7241], ["O", 0.1535, 0.1913, 0.9054], ["O", 0.0313, 0.909, 0.8111], ["O", 0.6657, 0.8216, 0.6523], ["O", 0.9224, 0.1011, 0.8735], ["Si", 0.3806, 0.8279, 0.6778], ["O", 0.9762, 0.9972, 0.9637], ["O", 0.6927, 0.3237, 0.8354], ["O", 0.2039, 0.5296, 0.7029], ["O", 0.1322, 0.3774, 0.8667], ["O", 0.8837, 0.8053, 0.8604], ["N", 0.3257, 0.0185, 0.9043], ["O", 0.7281, 0.7387, 0.7019], ["O", 0.532, 0.5401, 0.6567], ["O", 0.2942, 0.9262, 0.7672], ["Ti", 0.8612, 0.6966, 0.894], ["Si", 0.5183, 0.2545, 0.8354], ["O", 0.2089, 0.7409, 0.8092], ["O", 0.814, 0.677, 0.6531], ["O", 0.4813, 0.9756, 0.6575], ["Ti", 0.2271, 0.8387, 0.9169], ["O", 0.6658, 0.8697, 0.871], ["Si", 0.7879, 0.9836, 0.8931], ["O", 0.1649, 0.1781, 0.6995], ["O", 0.8299, 0.7158, 0.9627], ["O", 0.1585, 0.1594, 0.8437], ["O", 0.6299, 0.7943, 0.7461], ["O", 0.4271, 0.5473, 0.7312], ["Si", 0.3769, 0.0808, 0.784], ["Si", 0.0955, 0.2118, 0.872], ["O", 0.1515, 0.3518, 0.6561], ["Si", 0.0864, 0.4323, 0.678], ["Si", 0.594, 0.5452, 0.8146], ["O", 0.4971, 0.3706, 0.8159], ["Si", 0.1162, 0.0889, 0.8099], ["O", 0.8007, 0.3667, 0.7522], ["O", 0.8444, 0.1953, 0.9647], ["O", 0.6898, 0.3328, 0.962], ["O", 0.9745, 0.4775, 0.8343], ["O", 0.0449, 0.9009, 0.7013], ["O", 0.252, 0.832, 0.6971], ["Si", 0.0193, 0.0297, 0.6891], ["O", 0.5605, 0.6324, 0.8407], ["Ti", 0.0569, 0.5003, 0.8735], ["O", 0.2833, 0.161, 0.9621], ["Ti", 0.755, 0.2233, 0.6834], ["O", 0.3256, 0.6969, 0.653], ["N", 0.7822, 0.606, 0.8172], ["O", 0.4375, 0.8187, 0.9213], ["O", 0.7125, 0.5858, 0.746], ["O", 0.1066, 0.7976, 0.6526], ["Si", 0.6803, 0.6902, 0.6678], ["O", 0.3554, 0.6545, 0.9663], ["O", 0.4474, 0.2498, 0.8671], ["O", 0.4479, 0.5771, 0.915], ["O", 0.6625, 0.1338, 0.719], ["O", 0.0259, 0.5003, 0.9649], ["Si", 0.3299, 0.2268, 0.6906], ["O", 0.1978, 0.8337, 0.9604], ["Si", 0.2364, 0.2447, 0.9375], ["Ti", 0.3124, 0.8293, 0.8423], ["O", 0.0, 0.1317, 0.7965], ["O", 0.5183, 0.5024, 0.964], ["O", 0.8846, 0.9447, 0.7554], ["O", 0.2812, 0.6781, 0.7538], ["O", 0.8343, 0.8758, 0.9135], ["Si", 0.8296, 0.4908, 0.8379], ["O", 0.0319, 0.6748, 0.7638], ["O", 0.2577, 0.1352, 0.788], ["O", 0.414, 0.3205, 0.9204], ["O", 0.8699, 0.0121, 0.7029], ["N", 0.7112, 0.0494, 0.9162], ["Si", 0.2031, 0.7513, 0.7728], ["O", 0.4255, 0.0859, 0.8208], ["O", 0.4522, 0.7783, 0.7039], ["O", 0.4608, 0.2942, 0.7111], ["O", 0.6832, 0.5622, 0.912], ["Si", 0.838, 0.0119, 0.7844], ["Si", 0.4507, 0.1935, 0.9009], ["Si", 0.7778, 0.876, 0.7261], ["O", 0.0014, 0.014, 0.6532], ["Si", 0.6879, 0.1899, 0.7541], ["O", 0.688, 0.3168, 0.6574], ["Ti", 0.7628, 0.2492, 0.9312], ["Si", 0.0831, 0.7803, 0.689], ["O", 0.5265, 0.0085, 0.9638], ["Si", 0.5326, 0.4979, 0.9281], ["Si", 0.8687, 0.7983, 0.8242]]}, "structure_after_r2scan": {"lattice_angstrom": [[9.228, 5.328, 0.0], [-9.228, 5.328, 0.0], [0.0, 0.0, 44.327]], "sites_fractional": [["Si", 0.0033, 0.4997, 0.6177], ["Si", 0.1536, 0.825, 0.6175], ["Si", 0.9984, 0.0005, 0.6173], ["Si", 0.161, 0.3333, 0.619], ["Si", 0.331, 0.67, 0.617], ["Si", 0.3315, 0.167, 0.6194], ["Si", 0.5026, 0.5037, 0.6193], ["Si", 0.6655, 0.8313, 0.6161], ["Si", 0.4943, 0.993, 0.62], ["Si", 0.6699, 0.3292, 0.621], ["Si", 0.8306, 0.6664, 0.6165], ["Si", 0.826, 0.1591, 0.6173], ["C", 0.1645, 0.6661, 0.6026], ["C", 0.3279, 0.9965, 0.6064], ["C", 0.1668, 0.169, 0.6048], ["C", 0.3319, 0.4999, 0.6058], ["C", 0.4993, 0.8335, 0.6035], ["C", 0.5017, 0.3336, 0.6067], ["C", 0.664, 0.6645, 0.6022], ["C", 0.832, 0.998, 0.6031], ["C", 0.6597, 0.1612, 0.6046], ["C", 0.8338, 0.4985, 0.6054], ["C", 0.9955, 0.8337, 0.6028], ["C", 0.9947, 0.329, 0.6039], ["Si", 0.1661, 0.6665, 0.5609], ["Si", 0.3325, 0.9993, 0.5623], ["Si", 0.1669, 0.1675, 0.5618], ["Si", 0.3333, 0.4998, 0.5621], ["Si", 0.5, 0.8338, 0.5612], ["Si", 0.5009, 0.3336, 0.5625], ["Si", 0.6659, 0.666, 0.5607], ["Si", 0.8332, 0.9996, 0.561], ["Si", 0.6647, 0.1654, 0.5618], ["Si", 0.8332, 0.4992, 0.562], ["Si", 0.999, 0.8334, 0.5609], ["Si", 0.9989, 0.3323, 0.5615], ["C", 0.1667, 0.5, 0.5473], ["C", 0.3333, 0.8333, 0.5473], ["C", 0.1667, 1.0, 0.5473], ["C", 0.3333, 0.3333, 0.5473], ["C", 0.5, 0.6667, 0.5473], ["C", 0.5, 0.1667, 0.5473], ["C", 0.6667, 0.5, 0.5473], ["C", 0.8333, 0.8333, 0.5473], ["C", 0.6667, 1.0, 0.5473], ["C", 0.8333, 0.3333, 0.5473], ["C", 0.0, 0.6667, 0.5473], ["C", 0.0, 0.1667, 0.5473], ["Si", 0.1667, 0.5, 0.5046], ["Si", 0.3333, 0.8333, 0.5046], ["Si", 0.1667, 1.0, 0.5046], ["Si", 0.3333, 0.3333, 0.5046], ["Si", 0.5, 0.6667, 0.5046], ["Si", 0.5, 0.1667, 0.5046], ["Si", 0.6667, 0.5, 0.5046], ["Si", 0.8333, 0.8333, 0.5046], ["Si", 0.6667, 1.0, 0.5046], ["Si", 0.8333, 0.3333, 0.5046], ["Si", 0.0, 0.6667, 0.5046], ["Si", 0.0, 0.1667, 0.5046], ["C", 0.1667, 0.6667, 0.4904], ["C", 0.3333, 0.0, 0.4904], ["C", 0.1667, 0.1667, 0.4904], ["C", 0.3333, 0.5, 0.4904], ["C", 0.5, 0.8333, 0.4904], ["C", 0.5, 0.3333, 0.4904], ["C", 0.6667, 0.6667, 0.4904], ["C", 0.8333, 0.0, 0.4904], ["C", 0.6667, 0.1667, 0.4904], ["C", 0.8333, 0.5, 0.4904], ["C", 0.0, 0.8333, 0.4904], ["C", 0.0, 0.3333, 0.4904], ["Si", 0.1667, 0.6667, 0.4478], ["Si", 0.3333, 0.0, 0.4478], ["Si", 0.1667, 0.1667, 0.4478], ["Si", 0.3333, 0.5, 0.4478], ["Si", 0.5, 0.8333, 0.4478], ["Si", 0.5, 0.3333, 0.4478], ["Si", 0.6667, 0.6667, 0.4478], ["Si", 0.8333, 0.0, 0.4478], ["Si", 0.6667, 0.1667, 0.4478], ["Si", 0.8333, 0.5, 0.4478], ["Si", 0.0, 0.8333, 0.4478], ["Si", 0.0, 0.3333, 0.4478], ["C", 1.0, 0.5, 0.4337], ["C", 0.1667, 0.8333, 0.4337], ["C", 0.0, 0.0, 0.4337], ["C", 0.1667, 0.3333, 0.4337], ["C", 0.3333, 0.6667, 0.4337], ["C", 0.3333, 0.1667, 0.4337], ["C", 0.5, 0.5, 0.4337], ["C", 0.6667, 0.8333, 0.4337], ["C", 0.5, 1.0, 0.4337], ["C", 0.6667, 0.3333, 0.4337], ["C", 0.8333, 0.6667, 0.4337], ["C", 0.8333, 0.1667, 0.4337], ["Si", 1.0, 0.5, 0.391], ["Si", 0.1667, 0.8333, 0.391], ["Si", 0.0, 0.0, 0.391], ["Si", 0.1667, 0.3333, 0.391], ["Si", 0.3333, 0.6667, 0.391], ["Si", 0.3333, 0.1667, 0.391], ["Si", 0.5, 0.5, 0.391], ["Si", 0.6667, 0.8333, 0.391], ["Si", 0.5, 1.0, 0.391], ["Si", 0.6667, 0.3333, 0.391], ["Si", 0.8333, 0.6667, 0.391], ["Si", 0.8333, 0.1667, 0.391], ["C", 0.1667, 0.6667, 0.3768], ["C", 0.3333, 0.0, 0.3768], ["C", 0.1667, 0.1667, 0.3768], ["C", 0.3333, 0.5, 0.3768], ["C", 0.5, 0.8333, 0.3768], ["C", 0.5, 0.3333, 0.3768], ["C", 0.6667, 0.6667, 0.3768], ["C", 0.8333, 0.0, 0.3768], ["C", 0.6667, 0.1667, 0.3768], ["C", 0.8333, 0.5, 0.3768], ["C", 0.0, 0.8333, 0.3768], ["C", 0.0, 0.3333, 0.3768], ["H", 0.1667, 0.6667, 0.3527], ["H", 0.3333, 0.0, 0.3527], ["H", 0.1667, 0.1667, 0.3527], ["H", 0.3333, 0.5, 0.3527], ["H", 0.5, 0.8333, 0.3527], ["H", 0.5, 0.3333, 0.3527], ["H", 0.6667, 0.6667, 0.3527], ["H", 0.8333, 0.0, 0.3527], ["H", 0.6667, 0.1667, 0.3527], ["H", 0.8333, 0.5, 0.3527], ["H", 0.0, 0.8333, 0.3527], ["H", 0.0, 0.3333, 0.3527], ["Si", 0.0052, 0.501, 0.001], ["Si", 0.1744, 0.833, 0.9976], ["Si", 0.9985, 0.0006, 0.001], ["Si", 0.167, 0.3336, 0.9987], ["Si", 0.3364, 0.6638, 0.0021], ["Si", 0.3273, 0.1656, 0.9992], ["Si", 0.505, 0.4995, 0.0007], ["Si", 0.6636, 0.8349, 0.0012], ["Si", 0.506, 0.0038, 0.0006], ["Si", 0.6724, 0.3325, 0.9979], ["Si", 0.8357, 0.6743, 0.9994], ["Si", 0.8362, 0.1711, 0.0008], ["C", 0.1706, 0.6679, 0.0144], ["C", 0.3363, 0.0029, 0.0125], ["C", 0.1644, 0.1676, 0.0141], ["C", 0.3355, 0.4962, 0.0143], ["C", 0.499, 0.8343, 0.015], ["C", 0.501, 0.3301, 0.0127], ["C", 0.6676, 0.6686, 0.0146], ["C", 0.8328, 0.001, 0.0148], ["C", 0.6693, 0.1685, 0.015], ["C", 0.8364, 0.5048, 0.0123], ["C", 0.0064, 0.8358, 0.0132], ["C", 0.004, 0.3349, 0.0149], ["Si", 0.1672, 0.6672, 0.0568], ["Si", 0.3338, 0.0007, 0.0561], ["Si", 0.1659, 0.1672, 0.0567], ["Si", 0.3331, 0.4983, 0.0569], ["Si", 0.5001, 0.8337, 0.0572], ["Si", 0.5001, 0.3319, 0.056], ["Si", 0.6668, 0.667, 0.0569], ["Si", 0.833, 0.0003, 0.057], ["Si", 0.667, 0.1671, 0.0569], ["Si", 0.8336, 0.501, 0.056], ["Si", 0.0016, 0.8334, 0.0562], ["Si", 0.0011, 0.3333, 0.057], ["C", 0.1667, 0.5, 0.0709], ["C", 0.3333, 0.8333, 0.0709], ["C", 0.1667, 1.0, 0.0709], ["C", 0.3333, 0.3333, 0.0709], ["C", 0.5, 0.6667, 0.0709], ["C", 0.5, 0.1667, 0.0709], ["C", 0.6667, 0.5, 0.0709], ["C", 0.8333, 0.8333, 0.0709], ["C", 0.6667, 1.0, 0.0709], ["C", 0.8333, 0.3333, 0.0709], ["C", 0.0, 0.6667, 0.0709], ["C", 0.0, 0.1667, 0.0709], ["Si", 0.1667, 0.5, 0.1136], ["Si", 0.3333, 0.8333, 0.1136], ["Si", 0.1667, 1.0, 0.1136], ["Si", 0.3333, 0.3333, 0.1136], ["Si", 0.5, 0.6667, 0.1136], ["Si", 0.5, 0.1667, 0.1136], ["Si", 0.6667, 0.5, 0.1136], ["Si", 0.8333, 0.8333, 0.1136], ["Si", 0.6667, 1.0, 0.1136], ["Si", 0.8333, 0.3333, 0.1136], ["Si", 0.0, 0.6667, 0.1136], ["Si", 0.0, 0.1667, 0.1136], ["C", 0.1667, 0.6667, 0.1278], ["C", 0.3333, 0.0, 0.1278], ["C", 0.1667, 0.1667, 0.1278], ["C", 0.3333, 0.5, 0.1278], ["C", 0.5, 0.8333, 0.1278], ["C", 0.5, 0.3333, 0.1278], ["C", 0.6667, 0.6667, 0.1278], ["C", 0.8333, 0.0, 0.1278], ["C", 0.6667, 0.1667, 0.1278], ["C", 0.8333, 0.5, 0.1278], ["C", 0.0, 0.8333, 0.1278], ["C", 0.0, 0.3333, 0.1278], ["Si", 0.1667, 0.6667, 0.1704], ["Si", 0.3333, 0.0, 0.1704], ["Si", 0.1667, 0.1667, 0.1704], ["Si", 0.3333, 0.5, 0.1704], ["Si", 0.5, 0.8333, 0.1704], ["Si", 0.5, 0.3333, 0.1704], ["Si", 0.6667, 0.6667, 0.1704], ["Si", 0.8333, 0.0, 0.1704], ["Si", 0.6667, 0.1667, 0.1704], ["Si", 0.8333, 0.5, 0.1704], ["Si", 0.0, 0.8333, 0.1704], ["Si", 0.0, 0.3333, 0.1704], ["C", 1.0, 0.5, 0.1845], ["C", 0.1667, 0.8333, 0.1845], ["C", 0.0, 0.0, 0.1845], ["C", 0.1667, 0.3333, 0.1845], ["C", 0.3333, 0.6667, 0.1845], ["C", 0.3333, 0.1667, 0.1845], ["C", 0.5, 0.5, 0.1845], ["C", 0.6667, 0.8333, 0.1845], ["C", 0.5, 1.0, 0.1845], ["C", 0.6667, 0.3333, 0.1845], ["C", 0.8333, 0.6667, 0.1845], ["C", 0.8333, 0.1667, 0.1845], ["Si", 1.0, 0.5, 0.2272], ["Si", 0.1667, 0.8333, 0.2272], ["Si", 0.0, 0.0, 0.2272], ["Si", 0.1667, 0.3333, 0.2272], ["Si", 0.3333, 0.6667, 0.2272], ["Si", 0.3333, 0.1667, 0.2272], ["Si", 0.5, 0.5, 0.2272], ["Si", 0.6667, 0.8333, 0.2272], ["Si", 0.5, 1.0, 0.2272], ["Si", 0.6667, 0.3333, 0.2272], ["Si", 0.8333, 0.6667, 0.2272], ["Si", 0.8333, 0.1667, 0.2272], ["C", 0.1667, 0.6667, 0.2414], ["C", 0.3333, 0.0, 0.2414], ["C", 0.1667, 0.1667, 0.2414], ["C", 0.3333, 0.5, 0.2414], ["C", 0.5, 0.8333, 0.2414], ["C", 0.5, 0.3333, 0.2414], ["C", 0.6667, 0.6667, 0.2414], ["C", 0.8333, 0.0, 0.2414], ["C", 0.6667, 0.1667, 0.2414], ["C", 0.8333, 0.5, 0.2414], ["C", 0.0, 0.8333, 0.2414], ["C", 0.0, 0.3333, 0.2414], ["H", 0.1667, 0.6667, 0.2656], ["H", 0.3333, 0.0, 0.2656], ["H", 0.1667, 0.1667, 0.2656], ["H", 0.3333, 0.5, 0.2656], ["H", 0.5, 0.8333, 0.2656], ["H", 0.5, 0.3333, 0.2656], ["H", 0.6667, 0.6667, 0.2656], ["H", 0.8333, 0.0, 0.2656], ["H", 0.6667, 0.1667, 0.2656], ["H", 0.8333, 0.5, 0.2656], ["H", 0.0, 0.8333, 0.2656], ["H", 0.0, 0.3333, 0.2656], ["O", 0.9372, 0.3221, 0.6967], ["N", 0.209, 0.697, 0.8721], ["O", 0.7578, 0.0815, 0.7729], ["O", 0.0309, 0.5035, 0.6541], ["O", 0.0293, 0.7593, 0.9123], ["N", 0.941, 0.3562, 0.9117], ["Ti", 0.8724, 0.543, 0.7416], ["Si", 0.589, 0.9271, 0.9407], ["O", 0.8034, 0.134, 0.6537], ["Si", 0.5809, 0.6048, 0.7503], ["O", 0.965, 0.6181, 0.7045], ["N", 0.6683, 0.845, 0.9616], ["Si", 0.8281, 0.8546, 0.95], ["O", 0.5374, 0.5623, 0.7846], ["N", 0.1641, 0.331, 0.9571], ["N", 0.7638, 0.8563, 0.8122], ["O", 0.8696, 0.5342, 0.8741], ["Si", 0.3618, 0.6423, 0.9305], ["O", 0.541, 0.1497, 0.7693], ["Si", 0.6157, 0.7881, 0.8372], ["O", 0.3303, 0.1715, 0.6566], ["O", 0.4815, 0.8113, 0.8291], ["O", 0.1954, 0.5518, 0.9195], ["Si", 0.0677, 0.412, 0.9397], ["O", 0.6128, 0.2352, 0.9081], ["Si", 0.3435, 0.6209, 0.7237], ["O", 0.1504, 0.177, 0.9062], ["O", 0.0362, 0.891, 0.8121], ["O", 0.6656, 0.8156, 0.6529], ["O", 0.9219, 0.0891, 0.8734], ["Si", 0.3822, 0.8203, 0.6782], ["O", 0.9755, 0.9916, 0.9637], ["O", 0.6931, 0.3062, 0.8382], ["O", 0.2055, 0.5172, 0.7026], ["O", 0.1359, 0.364, 0.8678], ["O", 0.8842, 0.7906, 0.8607], ["N", 0.3215, 0.0144, 0.9083], ["O", 0.7257, 0.7258, 0.702], ["O", 0.5308, 0.5333, 0.6567], ["O", 0.2983, 0.9065, 0.769], ["Ti", 0.862, 0.6837, 0.8943], ["Si", 0.5191, 0.2366, 0.8366], ["O", 0.2025, 0.7095, 0.8091], ["O", 0.8137, 0.6718, 0.6531], ["O", 0.4816, 0.9694, 0.658], ["Ti", 0.2265, 0.8332, 0.919], ["O", 0.6647, 0.8574, 0.8703], ["Si", 0.7855, 0.9721, 0.8927], ["O", 0.1647, 0.1659, 0.7004], ["O", 0.8297, 0.711, 0.9629], ["O", 0.1585, 0.1416, 0.8446], ["O", 0.632, 0.7793, 0.7469], ["O", 0.4307, 0.5344, 0.7306], ["Si", 0.3823, 0.0625, 0.7852], ["Si", 0.0953, 0.1969, 0.8724], ["O", 0.1481, 0.341, 0.6562], ["Si", 0.0849, 0.423, 0.6778], ["Si", 0.5981, 0.527, 0.8146], ["O", 0.5012, 0.3526, 0.8164], ["Si", 0.12, 0.0705, 0.8108], ["O", 0.8029, 0.3514, 0.7523], ["O", 0.8451, 0.1915, 0.9646], ["O", 0.6897, 0.3275, 0.962], ["O", 0.974, 0.4572, 0.8357], ["O", 0.0422, 0.8886, 0.7015], ["O", 0.2526, 0.8231, 0.6975], ["Si", 0.0182, 0.0189, 0.6896], ["O", 0.5658, 0.6155, 0.8406], ["Ti", 0.0592, 0.4858, 0.8744], ["O", 0.2853, 0.158, 0.9627], ["Ti", 0.7526, 0.216, 0.6834], ["O", 0.3262, 0.6908, 0.6533], ["N", 0.786, 0.588, 0.8178], ["O", 0.4346, 0.8128, 0.9216], ["O", 0.716, 0.5716, 0.7453], ["O", 0.1078, 0.7925, 0.6528], ["Si", 0.6789, 0.6825, 0.6677], ["O", 0.3527, 0.6493, 0.9662], ["O", 0.4412, 0.2305, 0.8676], ["O", 0.4494, 0.5739, 0.9154], ["O", 0.6652, 0.1201, 0.7188], ["O", 0.0275, 0.496, 0.9649], ["Si", 0.3293, 0.2139, 0.6913], ["O", 0.197, 0.8277, 0.9615], ["Si", 0.2343, 0.2366, 0.938], ["Ti", 0.3125, 0.8048, 0.8411], ["O", 0.0051, 0.113, 0.7966], ["O", 0.5181, 0.4967, 0.9641], ["O", 0.8882, 0.9245, 0.7557], ["O", 0.2829, 0.6596, 0.7539], ["O", 0.8334, 0.8665, 0.9133], ["Si", 0.831, 0.4732, 0.8392], ["O", 0.0341, 0.6592, 0.763], ["O", 0.263, 0.1166, 0.7894], ["O", 0.4123, 0.3155, 0.9203], ["O", 0.869, 0.9999, 0.7039], ["N", 0.7096, 0.04, 0.9157], ["Si", 0.2039, 0.7309, 0.7731], ["O", 0.4307, 0.0686, 0.8219], ["O", 0.4523, 0.7675, 0.7041], ["O", 0.4584, 0.2702, 0.7123], ["O", 0.6824, 0.5531, 0.9124], ["Si", 0.8432, 0.9944, 0.7844], ["Si", 0.4482, 0.186, 0.9021], ["Si", 0.7793, 0.8611, 0.7266], ["O", 0.0022, 0.008, 0.6537], ["Si", 0.6928, 0.1738, 0.7541], ["O", 0.6881, 0.3126, 0.6576], ["Ti", 0.7605, 0.2409, 0.9314], ["Si", 0.0839, 0.771, 0.689], ["O", 0.5287, 0.0043, 0.9636], ["Si", 0.5318, 0.4921, 0.9283], ["Si", 0.8719, 0.7806, 0.8245]]}, "definitions": "The barrier for holes is the channel's valence edge less the insulator's, and that for electrons is the insulator's conduction edge less the channel's. By our own rule, the glass's valence edge passes over one filled level for every 20 anions, which in oxides usually puts it 0.2 to 0.7 eV under the highest, and with nitrogen can put it further. Its conduction edge passes over up to as many empty levels that are spread over fewer than ten atoms.", "run_times": ["r²SCAN and HSE06 on the channel's crystal (8 atoms): 8 s on 16 vCPUs (Intel Xeon).", "melt, quench and vibrations of the glass with PET-MAD, 6 runs (116 atoms): 2,561 to 2,648 s each on 4 vCPUs (AMD EPYC).", "r²SCAN relaxation of the glass in the DFT code, 6 runs (116 atoms): 139 to 370 s each on 16 vCPUs (Intel Xeon).", "levels of the glass in the DFT code, once with HSE06 and twice with dielectric-dependent PBE0, 6 runs (116 atoms): 276 to 743 s each on 16 vCPUs (Intel Xeon).", "melt and quench of the insulator on the channel with PET-MAD, 10 runs (281 atoms): 1,237 to 2,406 s each on 16 vCPUs (AMD EPYC).", "r²SCAN relaxation of the stack in the DFT code, 10 runs (377 atoms): 210 to 534 s each on 16 vCPUs (Intel Xeon)."]}